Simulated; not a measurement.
{"formula": "YSn2", "space_group": "Cmcm", "property": "surface energy and work function", "of": {"face": "(0 1 0)", "terminations": ["2 Sn, with Y at 2.48 Å beneath it as cut", "Y, with Sn at 0.67 Å beneath it as cut"]}, "method": {"name": "r²SCAN on a slab", "program": "dft", "known_error": "In our r²SCAN tests, work functions were 0.2 eV too low on average and up to 0.7 (37 faces of 16 crystals), and five elements' mean surface energies within 21% of measurement; compounds' are untested."}, "notes": ["The surface stress is rough: in our test on one face of a metal, it went from 0.8 to 1.9 N/m with the mesh and the thickness.", "The cut breaks 21.1 Y–Sn (3.30 to 3.31 Å) bonds per nm², for the two new faces together.", "The slab's two sides differ, so its energy and stress are their means, and any pair of numbers is in the order of the terminations.", "The slab is bare and stoichiometric. A learned potential (PET-OMat) chose its cut and starting positions, from which r²SCAN relaxed it, with its middle held. A reconstruction may have been missed, and no other thickness was tried.", "The values leave out spin–orbit coupling."], "values": {"mean_surface_energy_J_per_m2": 0.95, "work_function_eV": [4.71, 2.76], "mean_tensile_surface_stress_averaged_over_directions_N_per_m": 0.0, "outer_atoms_move_out_from_slab_middle_A": [{"Sn": -0.02}, {"Y": -0.39}]}, "structure": {"cell": {"a": 4.394, "b": 16.661, "c": 4.323}, "sites": [["Y", "4c", 0, 0.1009, 0.25], ["Sn", "4c", 0, 0.4396, 0.25], ["Sn", "4c", 0, 0.7486, 0.25]], "relaxed_in": "r²SCAN", "starting_structure": "a calculated one from the Materials Project", "slab": {"atoms": 12, "thickness_A": 16.7, "surface_cell": {"a": 4.32, "b": 4.39, "gamma": 90.0}}}, "ground_state": {"method": "r²SCAN", "program": "dft", "energy_above_hull_meV_per_atom": 0, "magnetic_order": "none"}, "run_times": {"this_property": ["The learned potential PET-OMat, first guess at the structure, which DFT may not use (6 atoms): 7 s on 4 vCPUs (AMD EPYC).", "The learned potential PET-OMat, screening and relaxations of candidate slabs, 4 runs (at most 112 atoms): from 29 s (1 face) to 2.5 min (13 faces) on 16 vCPUs, summing to 4.1 min.", "r²SCAN relaxation in a fixed cell, 4 runs (cell with vacuum): from 17 s (12 atoms, 81 k-points, 4 steps) to 3.1 min (48 atoms, 27 k-points, 7 steps) on 16 vCPUs (AMD EPYC), summing to 5.2 min.", "r²SCAN single point, 6 runs: from 15 s (6 atoms, 1,365 k-points) to 2.5 min (48 atoms, 52 k-points, cell with vacuum) on 16 vCPUs (AMD EPYC), summing to 5.5 min.", "r²SCAN single point, 2 runs (6 atoms): 25 s (1,352 k-points) and 92 s (1,326 k-points) on 4 vCPUs (Intel Xeon).", "Together these used 4.1 vCPU-hours.", "These runs were for 4 cuts of its faces together."]}}